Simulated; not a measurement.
{"formula": "C4H4Ag2O4S", "space_group": "P2_1/c", "property": "effective masses", "method": {"name": "r²SCAN+rVV10 without spin–orbit coupling or phonons, as the bare bands' conductivity masses, averaged over each edge's carriers at 300 K", "program": "The DFT code and BoltzTraP2 26.3.1", "known_error": "In our tests against HSE06 with spin–orbit coupling, r²SCAN's mean masses were 8% off for the electrons of 12 semiconductors and 13% off for the holes of nine, which were mostly too light."}, "notes": ["A carrier's mass is the harmonic mean over directions.", "The distance to the next band is the least at one k-point, among the states within 0.1 eV of the edge.", "Coordinates of k are in the reciprocal axes of the conventional cell.", "The remaining notes are on the crystal's structure and ground state.", "r²SCAN+rVV10 puts Cu's and Ag's filled d levels too high, so such a compound's gap is typically 0.6 to 1.1 eV too narrow, and can close."], "structure": {"cell": {"a": 5.133, "b": 20.441, "c": 6.522, "beta": 109.59}, "sites": [["Ag", "4e", 0.1138, 0.0957, 0.1142], ["Ag", "4e", 0.1703, 0.6528, 0.1256], ["H", "4e", 0.4339, 0.0646, 0.5708], ["H", "4e", 0.4035, 0.564, 0.643], ["H", "4e", 0.4387, 0.6911, 0.5418], ["H", "4e", 0.5049, 0.1943, 0.6756], ["C", "4e", 0.2378, 0.2431, 0.2844], ["C", "4e", 0.2672, 0.5058, 0.238], ["C", "4e", 0.3968, 0.0602, 0.7259], ["C", "4e", 0.4017, 0.1944, 0.7971], ["O", "4e", 0.0088, 0.7477, 0.2233], ["O", "4e", 0.0329, 0.5065, 0.2593], ["O", "4e", 0.3645, 0.1899, 0.287], ["O", "4e", 0.4068, 0.5555, 0.2273], ["S", "4e", 0.1694, 0.1251, 0.7539]], "relaxed_in": "r²SCAN+rVV10", "starting_structure": "a measured one from the Crystallography Open Database"}, "values": {"electron_mass_mₑ": 2.3, "electron_masses_by_direction_mₑ": {"at 19° from the normal to the ab plane": 1.2, "at 19° from a": 2.3, "along b": 20}, "electron_density_of_states_mass_mₑ": 3.0, "effective_density_of_conduction_states_at_300_K_per_cm3": 1.3e+20, "conduction_bottom_at": "Γ", "distance_to_the_next_conduction_band_eV": 0.0, "hole_mass_mₑ": 3.0, "hole_masses_by_direction_mₑ": {"at 7° from the normal to the ab plane": 1.4, "along b": 5.8, "at 7° from a": 6.5}, "hole_density_of_states_mass_mₑ": 4.4, "effective_density_of_valence_states_at_300_K_per_cm3": 2.3e+20, "valence_top_at": "near k = (0.28, 0.06, −0.45)", "distance_to_the_next_valence_band_eV": 0.0}, "ground_state": {"method": "r²SCAN+rVV10", "program": "dft", "energy_above_hull_meV_per_atom": 204, "magnetic_order": "none"}, "run_times": {"this_property": ["r²SCAN+rVV10 single point with band energies, 6 runs (60 atoms, 20 k-points): from 12 s (bands at 1 k-point) to 4.9 min (bands at 320 k-points) on 16 vCPUs (AMD EPYC), summing to 9.2 min.", "BoltzTraP2, band interpolation and Boltzmann transport (60 atoms, 8 bands, 351 irreducible k-points): 3 s on 4 vCPUs (Intel Xeon).", "Together these used 2.5 vCPU-hours."]}}